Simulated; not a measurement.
{"series": "the Ge vacancy in a stack of HfO₂/SiO₂ on Si₀.₇₅Ge₀.₂₅(001), by its depth at interface 4, the lower (001) face of Si₀.₇₅Ge₀.₂₅ under SiO₂", "what_changes": "its depth, and with it the local bonds and strain, and the potential of any built-in field, which in a glass is an accident of this small cell", "about": "These values are gathered from the members' own records, and the series may have further members that aren't given here. A pair of members is compared in the methods that have both. The methods disagree on it if two put it in opposite orders, each by more than any stated margin, and it's otherwise too close to tell if one is within that margin. Signs are counted likewise. A percentage is null where the mean size is within the margin. Agreement between methods doesn't show that they're right.", "quantities": [{"quantity": "the level +2/+1, in eV over the valence edge of Si₀.₇₅Ge₀.₂₅", "methods_and_checks": ["Plane-wave PAW DFT, with waves that fade out about a cutoff of 510 eV and end at 561, the one k-point (¼, ¼, ¼) and 0.01 eV of Gaussian smearing. The meta-GGA r²SCAN and the screened hybrid HSE06 each relaxed all the atoms, at a fixed lattice. Each cell is a periodic stack of 200 to 350 atoms or so, and a charge's images are corrected for in a model of layered dielectrics. Each charge has the lowest form that a search found near that site with the charge kept at the defect. Where a level lies outside the stack's gap, one of its charges is only metastable, and may lie several eV over a form that gives its carrier to the bands. A layer's band edges are calculated apart, in the same functional on a k-mesh, and lined up by the potential at its inner atoms. They are the bulk material's, and lack a thin layer's confinement, though a monolayer's are those of the lone sheet. A crystal's have r²SCAN's shift from spin–orbit coupling, which nothing else has, and a glass's lie in the tails of its bands. Against 10 measured levels of dangling bonds at Si and SiC under SiO₂, HSE06 was 0.58 eV off on average (28% of the gap). That failed our check, as it did no better between like cases than predicting no change. On Si its +1/0 levels were on average 0.31 eV too low (28%), and its 0/−1 levels 0.13 eV too high (12%). On SiC those of a C adatom over a second-layer C, which may not be the measured centre, were 2.01 eV too high (62%). Against 46 measured levels of main-group defects in bulk crystals, placed in the middle of such stacks' channels, HSE06 gave a value for 43, and was 0.13 eV off on average (7% of the gap). That missed our marks, but beat predicting no change between like cases. Against 24 measured levels of transition metals placed likewise, HSE06 was 0.18 eV off on average (13% of the gap). That passed our check. Against 9 measured levels in insulators, which are less surely assigned, HSE06 gave a value for 7, and was 0.54 eV off on average (8% of the insulator's calculated gap), mostly too low. That missed our marks, but beat predicting no change between like cases. Against 36 measured valence offsets at insulators, HSE06 was 0.73 eV off on average (36% of their size), mostly too low. That missed our marks, but beat predicting no change between like cases. HSE06's isotropic hyperfine couplings were a median of 22% from 9 measured ones. That missed our marks, but beat predicting no change between like cases."], "members": [{"member": "1.7 Å into the Si₀.₇₅Ge₀.₂₅ from interface 4, the lower (001) face of Si₀.₇₅Ge₀.₂₅ under SiO₂ (at Ge10, which was bonded to four Si)", "note": "In HSE06 these two charges are never the lowest together. In HSE06's charge +2, +1 and −2 a neighbouring Si has moved into the vacant site and left its own, which makes another defect. So a level between such a charge and another joins two different defects. In HSE06 these atoms have left their sites in the clean stack, by up to 2.8 Å: in charge 0 and −1, O110. The energies and levels of such a charge include that rearrangement. In HSE06's charge +2 the defect's rebonding has left Ge15 short of a bond, about 4 Å away and 1.9 Å into the Si₀.₇₅Ge₀.₂₅ from interface 4, the lower (001) face of Si₀.₇₅Ge₀.₂₅ under SiO₂. A carrier on such an atom counts as staying at the defect, but the place given and the model of the images don't follow it there. In HSE06's charge 0 and −1 one of the stack's own H atoms has left its bond (Si4–H114), which makes another defect. Its energy and levels include that reaction. A cell of twice the area moves HSE06's energy of charge +2 by +0.21 eV, so the values aren't converged to better than that.", "HSE06": -0.24, "HISS": -0.29}, {"member": "3.1 Å into the Si₀.₇₅Ge₀.₂₅ from interface 4, the lower (001) face of Si₀.₇₅Ge₀.₂₅ under SiO₂ (at Ge17, which was bonded to two Ge and two Si)", "note": "A cell of twice the area moves HSE06's energy of charge +2 by +0.30 eV, +1 by +0.24 eV, 0 by +0.15 eV, −1 by +0.19 eV and −2 by +0.22 eV, so the values aren't converged to better than that.", "HSE06": -0.21, "HISS": -0.22, "TASK": -0.48}, {"member": "4.5 Å into the Si₀.₇₅Ge₀.₂₅ from interface 4, the lower (001) face of Si₀.₇₅Ge₀.₂₅ under SiO₂ (at Ge26, which was bonded to three Si and one Ge)", "note": "In r²SCAN charge +1 lies 0.33 eV lower, by its relaxation alone, once the defect has moved to a site nearby, which isn't counted here. In r²SCAN charge 0 lies 0.66 eV lower, by its relaxation alone, once the defect has moved to a site nearby, which isn't counted here. In r²SCAN charge −1 lies 0.24 eV lower, by its relaxation alone, once the defect has moved to a site nearby, which isn't counted here. In r²SCAN charge −2 lies 0.73 eV lower, by its relaxation alone, once the defect has moved to a site nearby, which isn't counted here. A cell of twice the area moves HSE06's energy of charge +2 by +0.17 eV, +1 by +0.21 eV, −1 by +0.26 eV and −2 by +0.27 eV, so the values aren't converged to better than that.", "HSE06": -0.32, "HISS": -0.27, "TASK": -0.49}, {"member": "7.3 Å into the Si₀.₇₅Ge₀.₂₅ from interface 4, the lower (001) face of Si₀.₇₅Ge₀.₂₅ under SiO₂ (at Ge43, which was bonded to three Si and one Ge)", "note": "In r²SCAN charge +2 lies 0.12 eV lower, by its relaxation alone, once the defect has moved to a site nearby, which isn't counted here. In r²SCAN charge +1 lies 0.14 eV lower, by its relaxation alone, once the defect has moved to a site nearby, which isn't counted here. In HSE06's charge 0, −1 and −2 a neighbouring Si has moved into the vacant site and left its own, which makes another defect. So a level between such a charge and another joins two different defects. A cell of twice the area moves HSE06's energy of charge +1 by +0.20 eV, −1 by +0.25 eV and −2 by +0.22 eV, so the values aren't converged to better than that.", "HSE06": -0.34, "HISS": -0.27, "TASK": -0.58, "r²SCAN": -0.44}], "agreement": {"margin": 0.05, "HISS against HSE06": {"on_each_member's_sign": {"agree": 4, "disagree": 0}, "on_each_pair's_order": {"agree": 0, "disagree": 0, "too_close_to_tell": 6}, "mean_difference": 0.015, "mean_absolute_difference_as_percent_of_the_mean_size": 16.2, "mean_absolute_difference_in_changes_between_members_as_percent_of_their_mean_size": 89.4}, "TASK against HSE06": {"on_each_member's_sign": {"agree": 3, "disagree": 0}, "on_each_pair's_order": {"agree": 1, "disagree": 0, "too_close_to_tell": 2}, "mean_difference": -0.227, "mean_absolute_difference_as_percent_of_the_mean_size": 78.2, "mean_absolute_difference_in_changes_between_members_as_percent_of_their_mean_size": 76.9}}}, {"quantity": "the level +1/0, in eV over the valence edge of Si₀.₇₅Ge₀.₂₅", "methods_and_checks": ["Plane-wave PAW DFT, with waves that fade out about a cutoff of 510 eV and end at 561, the one k-point (¼, ¼, ¼) and 0.01 eV of Gaussian smearing. The meta-GGA r²SCAN and the screened hybrid HSE06 each relaxed all the atoms, at a fixed lattice. Each cell is a periodic stack of 200 to 350 atoms or so, and a charge's images are corrected for in a model of layered dielectrics. Each charge has the lowest form that a search found near that site with the charge kept at the defect. Where a level lies outside the stack's gap, one of its charges is only metastable, and may lie several eV over a form that gives its carrier to the bands. A layer's band edges are calculated apart, in the same functional on a k-mesh, and lined up by the potential at its inner atoms. They are the bulk material's, and lack a thin layer's confinement, though a monolayer's are those of the lone sheet. A crystal's have r²SCAN's shift from spin–orbit coupling, which nothing else has, and a glass's lie in the tails of its bands. Against 10 measured levels of dangling bonds at Si and SiC under SiO₂, HSE06 was 0.58 eV off on average (28% of the gap). That failed our check, as it did no better between like cases than predicting no change. On Si its +1/0 levels were on average 0.31 eV too low (28%), and its 0/−1 levels 0.13 eV too high (12%). On SiC those of a C adatom over a second-layer C, which may not be the measured centre, were 2.01 eV too high (62%). Against 46 measured levels of main-group defects in bulk crystals, placed in the middle of such stacks' channels, HSE06 gave a value for 43, and was 0.13 eV off on average (7% of the gap). That missed our marks, but beat predicting no change between like cases. Against 24 measured levels of transition metals placed likewise, HSE06 was 0.18 eV off on average (13% of the gap). That passed our check. Against 9 measured levels in insulators, which are less surely assigned, HSE06 gave a value for 7, and was 0.54 eV off on average (8% of the insulator's calculated gap), mostly too low. That missed our marks, but beat predicting no change between like cases. Against 36 measured valence offsets at insulators, HSE06 was 0.73 eV off on average (36% of their size), mostly too low. That missed our marks, but beat predicting no change between like cases. HSE06's isotropic hyperfine couplings were a median of 22% from 9 measured ones. That missed our marks, but beat predicting no change between like cases."], "members": [{"member": "1.7 Å into the Si₀.₇₅Ge₀.₂₅ from interface 4, the lower (001) face of Si₀.₇₅Ge₀.₂₅ under SiO₂ (at Ge10, which was bonded to four Si)", "note": "In HSE06 these two charges are never the lowest together. In HSE06's charge +2, +1 and −2 a neighbouring Si has moved into the vacant site and left its own, which makes another defect. So a level between such a charge and another joins two different defects. In HSE06 these atoms have left their sites in the clean stack, by up to 2.8 Å: in charge 0 and −1, O110. The energies and levels of such a charge include that rearrangement. In HSE06's charge +2 the defect's rebonding has left Ge15 short of a bond, about 4 Å away and 1.9 Å into the Si₀.₇₅Ge₀.₂₅ from interface 4, the lower (001) face of Si₀.₇₅Ge₀.₂₅ under SiO₂. A carrier on such an atom counts as staying at the defect, but the place given and the model of the images don't follow it there. In HSE06's charge 0 and −1 one of the stack's own H atoms has left its bond (Si4–H114), which makes another defect. Its energy and levels include that reaction. A cell of twice the area moves HSE06's energy of charge +2 by +0.21 eV, so the values aren't converged to better than that.", "HSE06": -1.05, "HISS": -0.92, "TASK": -1.42, "r²SCAN": -1.13}, {"member": "3.1 Å into the Si₀.₇₅Ge₀.₂₅ from interface 4, the lower (001) face of Si₀.₇₅Ge₀.₂₅ under SiO₂ (at Ge17, which was bonded to two Ge and two Si)", "note": "A cell of twice the area moves HSE06's energy of charge +2 by +0.30 eV, +1 by +0.24 eV, 0 by +0.15 eV, −1 by +0.19 eV and −2 by +0.22 eV, so the values aren't converged to better than that.", "HSE06": 0.03, "HISS": 0.33, "TASK": -0.17, "r²SCAN": -0.11}, {"member": "4.5 Å into the Si₀.₇₅Ge₀.₂₅ from interface 4, the lower (001) face of Si₀.₇₅Ge₀.₂₅ under SiO₂ (at Ge26, which was bonded to three Si and one Ge)", "note": "In r²SCAN charge +1 lies 0.33 eV lower, by its relaxation alone, once the defect has moved to a site nearby, which isn't counted here. In r²SCAN charge 0 lies 0.66 eV lower, by its relaxation alone, once the defect has moved to a site nearby, which isn't counted here. In r²SCAN charge −1 lies 0.24 eV lower, by its relaxation alone, once the defect has moved to a site nearby, which isn't counted here. In r²SCAN charge −2 lies 0.73 eV lower, by its relaxation alone, once the defect has moved to a site nearby, which isn't counted here. A cell of twice the area moves HSE06's energy of charge +2 by +0.17 eV, +1 by +0.21 eV, −1 by +0.26 eV and −2 by +0.27 eV, so the values aren't converged to better than that.", "HSE06": 0.12, "HISS": 0.4, "TASK": -0.04, "r²SCAN": -0.05}, {"member": "7.3 Å into the Si₀.₇₅Ge₀.₂₅ from interface 4, the lower (001) face of Si₀.₇₅Ge₀.₂₅ under SiO₂ (at Ge43, which was bonded to three Si and one Ge)", "note": "In r²SCAN charge +2 lies 0.12 eV lower, by its relaxation alone, once the defect has moved to a site nearby, which isn't counted here. In r²SCAN charge +1 lies 0.14 eV lower, by its relaxation alone, once the defect has moved to a site nearby, which isn't counted here. In HSE06's charge 0, −1 and −2 a neighbouring Si has moved into the vacant site and left its own, which makes another defect. So a level between such a charge and another joins two different defects. A cell of twice the area moves HSE06's energy of charge +1 by +0.20 eV, −1 by +0.25 eV and −2 by +0.22 eV, so the values aren't converged to better than that.", "HSE06": -0.04, "HISS": 0.21, "TASK": -0.26, "r²SCAN": -0.17}], "agreement": {"margin": 0.05, "HISS against HSE06": {"on_each_member's_sign": {"agree": 2, "disagree": 0, "too_close_to_tell": 2}, "on_each_pair's_order": {"agree": 6, "disagree": 0}, "mean_difference": 0.24, "mean_absolute_difference_as_percent_of_the_mean_size": 77.4, "mean_absolute_difference_in_changes_between_members_as_percent_of_their_mean_size": 15.1}, "TASK against HSE06": {"on_each_member's_sign": {"agree": 1, "disagree": 0, "too_close_to_tell": 3}, "on_each_pair's_order": {"agree": 6, "disagree": 0}, "mean_difference": -0.237, "mean_absolute_difference_as_percent_of_the_mean_size": 76.6, "mean_absolute_difference_in_changes_between_members_as_percent_of_their_mean_size": 18.2}, "r²SCAN against HSE06": {"on_each_member's_sign": {"agree": 1, "disagree": 0, "too_close_to_tell": 3}, "on_each_pair's_order": {"agree": 6, "disagree": 0}, "mean_difference": -0.13, "mean_absolute_difference_as_percent_of_the_mean_size": 41.9, "mean_absolute_difference_in_changes_between_members_as_percent_of_their_mean_size": 7.8}}}, {"quantity": "the level 0/−1, in eV over the valence edge of Si₀.₇₅Ge₀.₂₅", "methods_and_checks": ["Plane-wave PAW DFT, with waves that fade out about a cutoff of 510 eV and end at 561, the one k-point (¼, ¼, ¼) and 0.01 eV of Gaussian smearing. The meta-GGA r²SCAN and the screened hybrid HSE06 each relaxed all the atoms, at a fixed lattice. Each cell is a periodic stack of 200 to 350 atoms or so, and a charge's images are corrected for in a model of layered dielectrics. Each charge has the lowest form that a search found near that site with the charge kept at the defect. Where a level lies outside the stack's gap, one of its charges is only metastable, and may lie several eV over a form that gives its carrier to the bands. A layer's band edges are calculated apart, in the same functional on a k-mesh, and lined up by the potential at its inner atoms. They are the bulk material's, and lack a thin layer's confinement, though a monolayer's are those of the lone sheet. A crystal's have r²SCAN's shift from spin–orbit coupling, which nothing else has, and a glass's lie in the tails of its bands. Against 10 measured levels of dangling bonds at Si and SiC under SiO₂, HSE06 was 0.58 eV off on average (28% of the gap). That failed our check, as it did no better between like cases than predicting no change. On Si its +1/0 levels were on average 0.31 eV too low (28%), and its 0/−1 levels 0.13 eV too high (12%). On SiC those of a C adatom over a second-layer C, which may not be the measured centre, were 2.01 eV too high (62%). Against 46 measured levels of main-group defects in bulk crystals, placed in the middle of such stacks' channels, HSE06 gave a value for 43, and was 0.13 eV off on average (7% of the gap). That missed our marks, but beat predicting no change between like cases. Against 24 measured levels of transition metals placed likewise, HSE06 was 0.18 eV off on average (13% of the gap). That passed our check. Against 9 measured levels in insulators, which are less surely assigned, HSE06 gave a value for 7, and was 0.54 eV off on average (8% of the insulator's calculated gap), mostly too low. That missed our marks, but beat predicting no change between like cases. Against 36 measured valence offsets at insulators, HSE06 was 0.73 eV off on average (36% of their size), mostly too low. That missed our marks, but beat predicting no change between like cases. HSE06's isotropic hyperfine couplings were a median of 22% from 9 measured ones. That missed our marks, but beat predicting no change between like cases."], "members": [{"member": "1.7 Å into the Si₀.₇₅Ge₀.₂₅ from interface 4, the lower (001) face of Si₀.₇₅Ge₀.₂₅ under SiO₂ (at Ge10, which was bonded to four Si)", "note": "In HSE06 these two charges are never the lowest together. In HSE06's charge +2, +1 and −2 a neighbouring Si has moved into the vacant site and left its own, which makes another defect. So a level between such a charge and another joins two different defects. In HSE06 these atoms have left their sites in the clean stack, by up to 2.8 Å: in charge 0 and −1, O110. The energies and levels of such a charge include that rearrangement. In HSE06's charge +2 the defect's rebonding has left Ge15 short of a bond, about 4 Å away and 1.9 Å into the Si₀.₇₅Ge₀.₂₅ from interface 4, the lower (001) face of Si₀.₇₅Ge₀.₂₅ under SiO₂. A carrier on such an atom counts as staying at the defect, but the place given and the model of the images don't follow it there. In HSE06's charge 0 and −1 one of the stack's own H atoms has left its bond (Si4–H114), which makes another defect. Its energy and levels include that reaction. A cell of twice the area moves HSE06's energy of charge +2 by +0.21 eV, so the values aren't converged to better than that.", "HSE06": 1.28, "HISS": 1.56, "TASK": 1.24, "r²SCAN": 0.95}, {"member": "3.1 Å into the Si₀.₇₅Ge₀.₂₅ from interface 4, the lower (001) face of Si₀.₇₅Ge₀.₂₅ under SiO₂ (at Ge17, which was bonded to two Ge and two Si)", "note": "A cell of twice the area moves HSE06's energy of charge +2 by +0.30 eV, +1 by +0.24 eV, 0 by +0.15 eV, −1 by +0.19 eV and −2 by +0.22 eV, so the values aren't converged to better than that.", "HSE06": 0.37, "HISS": 0.51, "TASK": 0.27, "r²SCAN": 0.18}, {"member": "4.5 Å into the Si₀.₇₅Ge₀.₂₅ from interface 4, the lower (001) face of Si₀.₇₅Ge₀.₂₅ under SiO₂ (at Ge26, which was bonded to three Si and one Ge)", "note": "In r²SCAN charge +1 lies 0.33 eV lower, by its relaxation alone, once the defect has moved to a site nearby, which isn't counted here. In r²SCAN charge 0 lies 0.66 eV lower, by its relaxation alone, once the defect has moved to a site nearby, which isn't counted here. In r²SCAN charge −1 lies 0.24 eV lower, by its relaxation alone, once the defect has moved to a site nearby, which isn't counted here. In r²SCAN charge −2 lies 0.73 eV lower, by its relaxation alone, once the defect has moved to a site nearby, which isn't counted here. A cell of twice the area moves HSE06's energy of charge +2 by +0.17 eV, +1 by +0.21 eV, −1 by +0.26 eV and −2 by +0.27 eV, so the values aren't converged to better than that.", "HSE06": 0.42, "HISS": 0.63, "TASK": 0.37, "r²SCAN": 0.21}, {"member": "7.3 Å into the Si₀.₇₅Ge₀.₂₅ from interface 4, the lower (001) face of Si₀.₇₅Ge₀.₂₅ under SiO₂ (at Ge43, which was bonded to three Si and one Ge)", "note": "In r²SCAN charge +2 lies 0.12 eV lower, by its relaxation alone, once the defect has moved to a site nearby, which isn't counted here. In r²SCAN charge +1 lies 0.14 eV lower, by its relaxation alone, once the defect has moved to a site nearby, which isn't counted here. In HSE06's charge 0, −1 and −2 a neighbouring Si has moved into the vacant site and left its own, which makes another defect. So a level between such a charge and another joins two different defects. A cell of twice the area moves HSE06's energy of charge +1 by +0.20 eV, −1 by +0.25 eV and −2 by +0.22 eV, so the values aren't converged to better than that.", "HSE06": 0.28, "HISS": 0.41, "TASK": 0.16, "r²SCAN": 0.12}], "agreement": {"margin": 0.05, "HISS against HSE06": {"on_each_member's_sign": {"agree": 4, "disagree": 0}, "on_each_pair's_order": {"agree": 5, "disagree": 0, "too_close_to_tell": 1}, "mean_difference": 0.19, "mean_absolute_difference_as_percent_of_the_mean_size": 32.3, "mean_absolute_difference_in_changes_between_members_as_percent_of_their_mean_size": 17.0}, "TASK against HSE06": {"on_each_member's_sign": {"agree": 4, "disagree": 0}, "on_each_pair's_order": {"agree": 5, "disagree": 0, "too_close_to_tell": 1}, "mean_difference": -0.0775, "mean_absolute_difference_as_percent_of_the_mean_size": 13.2, "mean_absolute_difference_in_changes_between_members_as_percent_of_their_mean_size": 9.5}, "r²SCAN against HSE06": {"on_each_member's_sign": {"agree": 4, "disagree": 0}, "on_each_pair's_order": {"agree": 5, "disagree": 0, "too_close_to_tell": 1}, "mean_difference": -0.223, "mean_absolute_difference_as_percent_of_the_mean_size": 37.9, "mean_absolute_difference_in_changes_between_members_as_percent_of_their_mean_size": 17.4}}}, {"quantity": "the level −1/−2, in eV over the valence edge of Si₀.₇₅Ge₀.₂₅", "methods_and_checks": ["Plane-wave PAW DFT, with waves that fade out about a cutoff of 510 eV and end at 561, the one k-point (¼, ¼, ¼) and 0.01 eV of Gaussian smearing. The meta-GGA r²SCAN and the screened hybrid HSE06 each relaxed all the atoms, at a fixed lattice. Each cell is a periodic stack of 200 to 350 atoms or so, and a charge's images are corrected for in a model of layered dielectrics. Each charge has the lowest form that a search found near that site with the charge kept at the defect. Where a level lies outside the stack's gap, one of its charges is only metastable, and may lie several eV over a form that gives its carrier to the bands. A layer's band edges are calculated apart, in the same functional on a k-mesh, and lined up by the potential at its inner atoms. They are the bulk material's, and lack a thin layer's confinement, though a monolayer's are those of the lone sheet. A crystal's have r²SCAN's shift from spin–orbit coupling, which nothing else has, and a glass's lie in the tails of its bands. Against 10 measured levels of dangling bonds at Si and SiC under SiO₂, HSE06 was 0.58 eV off on average (28% of the gap). That failed our check, as it did no better between like cases than predicting no change. On Si its +1/0 levels were on average 0.31 eV too low (28%), and its 0/−1 levels 0.13 eV too high (12%). On SiC those of a C adatom over a second-layer C, which may not be the measured centre, were 2.01 eV too high (62%). Against 46 measured levels of main-group defects in bulk crystals, placed in the middle of such stacks' channels, HSE06 gave a value for 43, and was 0.13 eV off on average (7% of the gap). That missed our marks, but beat predicting no change between like cases. Against 24 measured levels of transition metals placed likewise, HSE06 was 0.18 eV off on average (13% of the gap). That passed our check. Against 9 measured levels in insulators, which are less surely assigned, HSE06 gave a value for 7, and was 0.54 eV off on average (8% of the insulator's calculated gap), mostly too low. That missed our marks, but beat predicting no change between like cases. Against 36 measured valence offsets at insulators, HSE06 was 0.73 eV off on average (36% of their size), mostly too low. That missed our marks, but beat predicting no change between like cases. HSE06's isotropic hyperfine couplings were a median of 22% from 9 measured ones. That missed our marks, but beat predicting no change between like cases."], "members": [{"member": "1.7 Å into the Si₀.₇₅Ge₀.₂₅ from interface 4, the lower (001) face of Si₀.₇₅Ge₀.₂₅ under SiO₂ (at Ge10, which was bonded to four Si)", "note": "In HSE06 these two charges are never the lowest together. In HSE06's charge +2, +1 and −2 a neighbouring Si has moved into the vacant site and left its own, which makes another defect. So a level between such a charge and another joins two different defects. In HSE06 these atoms have left their sites in the clean stack, by up to 2.8 Å: in charge 0 and −1, O110. The energies and levels of such a charge include that rearrangement. In HSE06's charge +2 the defect's rebonding has left Ge15 short of a bond, about 4 Å away and 1.9 Å into the Si₀.₇₅Ge₀.₂₅ from interface 4, the lower (001) face of Si₀.₇₅Ge₀.₂₅ under SiO₂. A carrier on such an atom counts as staying at the defect, but the place given and the model of the images don't follow it there. In HSE06's charge 0 and −1 one of the stack's own H atoms has left its bond (Si4–H114), which makes another defect. Its energy and levels include that reaction. A cell of twice the area moves HSE06's energy of charge +2 by +0.21 eV, so the values aren't converged to better than that.", "HSE06": 1.2, "HISS": 1.55, "TASK": 0.91, "r²SCAN": 0.97}, {"member": "3.1 Å into the Si₀.₇₅Ge₀.₂₅ from interface 4, the lower (001) face of Si₀.₇₅Ge₀.₂₅ under SiO₂ (at Ge17, which was bonded to two Ge and two Si)", "note": "A cell of twice the area moves HSE06's energy of charge +2 by +0.30 eV, +1 by +0.24 eV, 0 by +0.15 eV, −1 by +0.19 eV and −2 by +0.22 eV, so the values aren't converged to better than that.", "HSE06": 0.66, "HISS": 1.02, "TASK": 0.63, "r²SCAN": 0.43}, {"member": "4.5 Å into the Si₀.₇₅Ge₀.₂₅ from interface 4, the lower (001) face of Si₀.₇₅Ge₀.₂₅ under SiO₂ (at Ge26, which was bonded to three Si and one Ge)", "note": "In r²SCAN charge +1 lies 0.33 eV lower, by its relaxation alone, once the defect has moved to a site nearby, which isn't counted here. In r²SCAN charge 0 lies 0.66 eV lower, by its relaxation alone, once the defect has moved to a site nearby, which isn't counted here. In r²SCAN charge −1 lies 0.24 eV lower, by its relaxation alone, once the defect has moved to a site nearby, which isn't counted here. In r²SCAN charge −2 lies 0.73 eV lower, by its relaxation alone, once the defect has moved to a site nearby, which isn't counted here. A cell of twice the area moves HSE06's energy of charge +2 by +0.17 eV, +1 by +0.21 eV, −1 by +0.26 eV and −2 by +0.27 eV, so the values aren't converged to better than that.", "HSE06": 0.59, "HISS": 0.91, "TASK": 0.49, "r²SCAN": 0.43}, {"member": "7.3 Å into the Si₀.₇₅Ge₀.₂₅ from interface 4, the lower (001) face of Si₀.₇₅Ge₀.₂₅ under SiO₂ (at Ge43, which was bonded to three Si and one Ge)", "note": "In r²SCAN charge +2 lies 0.12 eV lower, by its relaxation alone, once the defect has moved to a site nearby, which isn't counted here. In r²SCAN charge +1 lies 0.14 eV lower, by its relaxation alone, once the defect has moved to a site nearby, which isn't counted here. In HSE06's charge 0, −1 and −2 a neighbouring Si has moved into the vacant site and left its own, which makes another defect. So a level between such a charge and another joins two different defects. A cell of twice the area moves HSE06's energy of charge +1 by +0.20 eV, −1 by +0.25 eV and −2 by +0.22 eV, so the values aren't converged to better than that.", "HSE06": 0.59, "HISS": 0.91, "TASK": 0.52, "r²SCAN": 0.37}], "agreement": {"margin": 0.05, "HISS against HSE06": {"on_each_member's_sign": {"agree": 4, "disagree": 0}, "on_each_pair's_order": {"agree": 5, "disagree": 0, "too_close_to_tell": 1}, "mean_difference": 0.338, "mean_absolute_difference_as_percent_of_the_mean_size": 44.4, "mean_absolute_difference_in_changes_between_members_as_percent_of_their_mean_size": 7.9}, "TASK against HSE06": {"on_each_member's_sign": {"agree": 4, "disagree": 0}, "on_each_pair's_order": {"agree": 5, "disagree": 0, "too_close_to_tell": 1}, "mean_difference": -0.122, "mean_absolute_difference_as_percent_of_the_mean_size": 16.1, "mean_absolute_difference_in_changes_between_members_as_percent_of_their_mean_size": 42.6}, "r²SCAN against HSE06": {"on_each_member's_sign": {"agree": 4, "disagree": 0}, "on_each_pair's_order": {"agree": 4, "disagree": 0, "too_close_to_tell": 2}, "mean_difference": -0.21, "mean_absolute_difference_as_percent_of_the_mean_size": 27.6, "mean_absolute_difference_in_changes_between_members_as_percent_of_their_mean_size": 11.6}}}, {"quantity": "the formation energy of charge +2, in eV, with atoms exchanged with their elements and the Fermi level at the valence edge of Si₀.₇₅Ge₀.₂₅", "methods_and_checks": ["Plane-wave PAW DFT, with waves that fade out about a cutoff of 510 eV and end at 561, the one k-point (¼, ¼, ¼) and 0.01 eV of Gaussian smearing. The meta-GGA r²SCAN and the screened hybrid HSE06 each relaxed all the atoms, at a fixed lattice. Each cell is a periodic stack of 200 to 350 atoms or so, and a charge's images are corrected for in a model of layered dielectrics. Each charge has the lowest form that a search found near that site with the charge kept at the defect. Where a level lies outside the stack's gap, one of its charges is only metastable, and may lie several eV over a form that gives its carrier to the bands. A layer's band edges are calculated apart, in the same functional on a k-mesh, and lined up by the potential at its inner atoms. They are the bulk material's, and lack a thin layer's confinement, though a monolayer's are those of the lone sheet. A crystal's have r²SCAN's shift from spin–orbit coupling, which nothing else has, and a glass's lie in the tails of its bands. Against 10 measured levels of dangling bonds at Si and SiC under SiO₂, HSE06 was 0.58 eV off on average (28% of the gap). That failed our check, as it did no better between like cases than predicting no change. On Si its +1/0 levels were on average 0.31 eV too low (28%), and its 0/−1 levels 0.13 eV too high (12%). On SiC those of a C adatom over a second-layer C, which may not be the measured centre, were 2.01 eV too high (62%). Against 46 measured levels of main-group defects in bulk crystals, placed in the middle of such stacks' channels, HSE06 gave a value for 43, and was 0.13 eV off on average (7% of the gap). That missed our marks, but beat predicting no change between like cases. Against 24 measured levels of transition metals placed likewise, HSE06 was 0.18 eV off on average (13% of the gap). That passed our check. Against 9 measured levels in insulators, which are less surely assigned, HSE06 gave a value for 7, and was 0.54 eV off on average (8% of the insulator's calculated gap), mostly too low. That missed our marks, but beat predicting no change between like cases. Against 36 measured valence offsets at insulators, HSE06 was 0.73 eV off on average (36% of their size), mostly too low. That missed our marks, but beat predicting no change between like cases. HSE06's isotropic hyperfine couplings were a median of 22% from 9 measured ones. That missed our marks, but beat predicting no change between like cases."], "members": [{"member": "1.7 Å into the Si₀.₇₅Ge₀.₂₅ from interface 4, the lower (001) face of Si₀.₇₅Ge₀.₂₅ under SiO₂ (at Ge10, which was bonded to four Si)", "note": "In HSE06's charge +2, +1 and −2 a neighbouring Si has moved into the vacant site and left its own, which makes another defect. So a level between such a charge and another joins two different defects. In HSE06 these atoms have left their sites in the clean stack, by up to 2.8 Å: in charge 0 and −1, O110. The energies and levels of such a charge include that rearrangement. In HSE06's charge +2 the defect's rebonding has left Ge15 short of a bond, about 4 Å away and 1.9 Å into the Si₀.₇₅Ge₀.₂₅ from interface 4, the lower (001) face of Si₀.₇₅Ge₀.₂₅ under SiO₂. A carrier on such an atom counts as staying at the defect, but the place given and the model of the images don't follow it there. In HSE06's charge 0 and −1 one of the stack's own H atoms has left its bond (Si4–H114), which makes another defect. Its energy and levels include that reaction. A cell of twice the area moves HSE06's energy of charge +2 by +0.21 eV, so the values aren't converged to better than that.", "HSE06": 2.35, "HISS": 2.53}, {"member": "3.1 Å into the Si₀.₇₅Ge₀.₂₅ from interface 4, the lower (001) face of Si₀.₇₅Ge₀.₂₅ under SiO₂ (at Ge17, which was bonded to two Ge and two Si)", "note": "A cell of twice the area moves HSE06's energy of charge +2 by +0.30 eV, +1 by +0.24 eV, 0 by +0.15 eV, −1 by +0.19 eV and −2 by +0.22 eV, so the values aren't converged to better than that.", "HSE06": 3.22, "HISS": 3.57}, {"member": "4.5 Å into the Si₀.₇₅Ge₀.₂₅ from interface 4, the lower (001) face of Si₀.₇₅Ge₀.₂₅ under SiO₂ (at Ge26, which was bonded to three Si and one Ge)", "note": "In r²SCAN charge +1 lies 0.33 eV lower, by its relaxation alone, once the defect has moved to a site nearby, which isn't counted here. In r²SCAN charge 0 lies 0.66 eV lower, by its relaxation alone, once the defect has moved to a site nearby, which isn't counted here. In r²SCAN charge −1 lies 0.24 eV lower, by its relaxation alone, once the defect has moved to a site nearby, which isn't counted here. In r²SCAN charge −2 lies 0.73 eV lower, by its relaxation alone, once the defect has moved to a site nearby, which isn't counted here. A cell of twice the area moves HSE06's energy of charge +2 by +0.17 eV, +1 by +0.21 eV, −1 by +0.26 eV and −2 by +0.27 eV, so the values aren't converged to better than that.", "HSE06": 3.95, "HISS": 4.26}, {"member": "7.3 Å into the Si₀.₇₅Ge₀.₂₅ from interface 4, the lower (001) face of Si₀.₇₅Ge₀.₂₅ under SiO₂ (at Ge43, which was bonded to three Si and one Ge)", "note": "In r²SCAN charge +2 lies 0.12 eV lower, by its relaxation alone, once the defect has moved to a site nearby, which isn't counted here. In r²SCAN charge +1 lies 0.14 eV lower, by its relaxation alone, once the defect has moved to a site nearby, which isn't counted here. In HSE06's charge 0, −1 and −2 a neighbouring Si has moved into the vacant site and left its own, which makes another defect. So a level between such a charge and another joins two different defects. A cell of twice the area moves HSE06's energy of charge +1 by +0.20 eV, −1 by +0.25 eV and −2 by +0.22 eV, so the values aren't converged to better than that.", "HSE06": 3.79, "HISS": 4.16, "r²SCAN": 3.85}], "agreement": {"margin": 0.05, "all methods": {"on_each_member's_sign": {"agree": 4, "disagree": 0}, "on_each_pair's_order": {"agree": 6, "disagree": 0}}, "HISS against HSE06": {"on_each_member's_sign": {"agree": 4, "disagree": 0}, "on_each_pair's_order": {"agree": 6, "disagree": 0}, "mean_difference": 0.302, "mean_absolute_difference_as_percent_of_the_mean_size": 9.1, "mean_absolute_difference_in_changes_between_members_as_percent_of_their_mean_size": 11.4}}}, {"quantity": "the formation energy of charge +1, in eV, with atoms exchanged with their elements and the Fermi level at the valence edge of Si₀.₇₅Ge₀.₂₅", "methods_and_checks": ["Plane-wave PAW DFT, with waves that fade out about a cutoff of 510 eV and end at 561, the one k-point (¼, ¼, ¼) and 0.01 eV of Gaussian smearing. The meta-GGA r²SCAN and the screened hybrid HSE06 each relaxed all the atoms, at a fixed lattice. Each cell is a periodic stack of 200 to 350 atoms or so, and a charge's images are corrected for in a model of layered dielectrics. Each charge has the lowest form that a search found near that site with the charge kept at the defect. Where a level lies outside the stack's gap, one of its charges is only metastable, and may lie several eV over a form that gives its carrier to the bands. A layer's band edges are calculated apart, in the same functional on a k-mesh, and lined up by the potential at its inner atoms. They are the bulk material's, and lack a thin layer's confinement, though a monolayer's are those of the lone sheet. A crystal's have r²SCAN's shift from spin–orbit coupling, which nothing else has, and a glass's lie in the tails of its bands. Against 10 measured levels of dangling bonds at Si and SiC under SiO₂, HSE06 was 0.58 eV off on average (28% of the gap). That failed our check, as it did no better between like cases than predicting no change. On Si its +1/0 levels were on average 0.31 eV too low (28%), and its 0/−1 levels 0.13 eV too high (12%). On SiC those of a C adatom over a second-layer C, which may not be the measured centre, were 2.01 eV too high (62%). Against 46 measured levels of main-group defects in bulk crystals, placed in the middle of such stacks' channels, HSE06 gave a value for 43, and was 0.13 eV off on average (7% of the gap). That missed our marks, but beat predicting no change between like cases. Against 24 measured levels of transition metals placed likewise, HSE06 was 0.18 eV off on average (13% of the gap). That passed our check. Against 9 measured levels in insulators, which are less surely assigned, HSE06 gave a value for 7, and was 0.54 eV off on average (8% of the insulator's calculated gap), mostly too low. That missed our marks, but beat predicting no change between like cases. Against 36 measured valence offsets at insulators, HSE06 was 0.73 eV off on average (36% of their size), mostly too low. That missed our marks, but beat predicting no change between like cases. HSE06's isotropic hyperfine couplings were a median of 22% from 9 measured ones. That missed our marks, but beat predicting no change between like cases."], "members": [{"member": "1.7 Å into the Si₀.₇₅Ge₀.₂₅ from interface 4, the lower (001) face of Si₀.₇₅Ge₀.₂₅ under SiO₂ (at Ge10, which was bonded to four Si)", "note": "In HSE06's charge +2, +1 and −2 a neighbouring Si has moved into the vacant site and left its own, which makes another defect. So a level between such a charge and another joins two different defects. In HSE06 these atoms have left their sites in the clean stack, by up to 2.8 Å: in charge 0 and −1, O110. The energies and levels of such a charge include that rearrangement. In HSE06's charge +2 the defect's rebonding has left Ge15 short of a bond, about 4 Å away and 1.9 Å into the Si₀.₇₅Ge₀.₂₅ from interface 4, the lower (001) face of Si₀.₇₅Ge₀.₂₅ under SiO₂. A carrier on such an atom counts as staying at the defect, but the place given and the model of the images don't follow it there. In HSE06's charge 0 and −1 one of the stack's own H atoms has left its bond (Si4–H114), which makes another defect. Its energy and levels include that reaction. A cell of twice the area moves HSE06's energy of charge +2 by +0.21 eV, so the values aren't converged to better than that.", "HSE06": 2.11, "HISS": 2.24, "r²SCAN": 2.25}, {"member": "3.1 Å into the Si₀.₇₅Ge₀.₂₅ from interface 4, the lower (001) face of Si₀.₇₅Ge₀.₂₅ under SiO₂ (at Ge17, which was bonded to two Ge and two Si)", "note": "A cell of twice the area moves HSE06's energy of charge +2 by +0.30 eV, +1 by +0.24 eV, 0 by +0.15 eV, −1 by +0.19 eV and −2 by +0.22 eV, so the values aren't converged to better than that.", "HSE06": 3.02, "HISS": 3.35, "r²SCAN": 3.01}, {"member": "4.5 Å into the Si₀.₇₅Ge₀.₂₅ from interface 4, the lower (001) face of Si₀.₇₅Ge₀.₂₅ under SiO₂ (at Ge26, which was bonded to three Si and one Ge)", "note": "In r²SCAN charge +1 lies 0.33 eV lower, by its relaxation alone, once the defect has moved to a site nearby, which isn't counted here. In r²SCAN charge 0 lies 0.66 eV lower, by its relaxation alone, once the defect has moved to a site nearby, which isn't counted here. In r²SCAN charge −1 lies 0.24 eV lower, by its relaxation alone, once the defect has moved to a site nearby, which isn't counted here. In r²SCAN charge −2 lies 0.73 eV lower, by its relaxation alone, once the defect has moved to a site nearby, which isn't counted here. A cell of twice the area moves HSE06's energy of charge +2 by +0.17 eV, +1 by +0.21 eV, −1 by +0.26 eV and −2 by +0.27 eV, so the values aren't converged to better than that.", "HSE06": 3.63, "HISS": 3.99, "r²SCAN": 3.6}, {"member": "7.3 Å into the Si₀.₇₅Ge₀.₂₅ from interface 4, the lower (001) face of Si₀.₇₅Ge₀.₂₅ under SiO₂ (at Ge43, which was bonded to three Si and one Ge)", "note": "In r²SCAN charge +2 lies 0.12 eV lower, by its relaxation alone, once the defect has moved to a site nearby, which isn't counted here. In r²SCAN charge +1 lies 0.14 eV lower, by its relaxation alone, once the defect has moved to a site nearby, which isn't counted here. In HSE06's charge 0, −1 and −2 a neighbouring Si has moved into the vacant site and left its own, which makes another defect. So a level between such a charge and another joins two different defects. A cell of twice the area moves HSE06's energy of charge +1 by +0.20 eV, −1 by +0.25 eV and −2 by +0.22 eV, so the values aren't converged to better than that.", "HSE06": 3.44, "HISS": 3.89, "r²SCAN": 3.41}], "agreement": {"margin": 0.05, "all methods": {"on_each_member's_sign": {"agree": 4, "disagree": 0}, "on_each_pair's_order": {"agree": 6, "disagree": 0}}, "HISS against HSE06": {"on_each_member's_sign": {"agree": 4, "disagree": 0}, "on_each_pair's_order": {"agree": 6, "disagree": 0}, "mean_difference": 0.318, "mean_absolute_difference_as_percent_of_the_mean_size": 10.4, "mean_absolute_difference_in_changes_between_members_as_percent_of_their_mean_size": 19.9}, "r²SCAN against HSE06": {"on_each_member's_sign": {"agree": 4, "disagree": 0}, "on_each_pair's_order": {"agree": 6, "disagree": 0}, "mean_difference": 0.0175, "mean_absolute_difference_as_percent_of_the_mean_size": 1.7, "mean_absolute_difference_in_changes_between_members_as_percent_of_their_mean_size": 10.6}}}, {"quantity": "the formation energy of charge 0, in eV, with atoms exchanged with their elements", "methods_and_checks": ["Plane-wave PAW DFT, with waves that fade out about a cutoff of 510 eV and end at 561, the one k-point (¼, ¼, ¼) and 0.01 eV of Gaussian smearing. The meta-GGA r²SCAN and the screened hybrid HSE06 each relaxed all the atoms, at a fixed lattice. Each cell is a periodic stack of 200 to 350 atoms or so, and a charge's images are corrected for in a model of layered dielectrics. Each charge has the lowest form that a search found near that site with the charge kept at the defect. Where a level lies outside the stack's gap, one of its charges is only metastable, and may lie several eV over a form that gives its carrier to the bands. A layer's band edges are calculated apart, in the same functional on a k-mesh, and lined up by the potential at its inner atoms. They are the bulk material's, and lack a thin layer's confinement, though a monolayer's are those of the lone sheet. A crystal's have r²SCAN's shift from spin–orbit coupling, which nothing else has, and a glass's lie in the tails of its bands. Against 10 measured levels of dangling bonds at Si and SiC under SiO₂, HSE06 was 0.58 eV off on average (28% of the gap). That failed our check, as it did no better between like cases than predicting no change. On Si its +1/0 levels were on average 0.31 eV too low (28%), and its 0/−1 levels 0.13 eV too high (12%). On SiC those of a C adatom over a second-layer C, which may not be the measured centre, were 2.01 eV too high (62%). Against 46 measured levels of main-group defects in bulk crystals, placed in the middle of such stacks' channels, HSE06 gave a value for 43, and was 0.13 eV off on average (7% of the gap). That missed our marks, but beat predicting no change between like cases. Against 24 measured levels of transition metals placed likewise, HSE06 was 0.18 eV off on average (13% of the gap). That passed our check. Against 9 measured levels in insulators, which are less surely assigned, HSE06 gave a value for 7, and was 0.54 eV off on average (8% of the insulator's calculated gap), mostly too low. That missed our marks, but beat predicting no change between like cases. Against 36 measured valence offsets at insulators, HSE06 was 0.73 eV off on average (36% of their size), mostly too low. That missed our marks, but beat predicting no change between like cases. HSE06's isotropic hyperfine couplings were a median of 22% from 9 measured ones. That missed our marks, but beat predicting no change between like cases."], "members": [{"member": "1.7 Å into the Si₀.₇₅Ge₀.₂₅ from interface 4, the lower (001) face of Si₀.₇₅Ge₀.₂₅ under SiO₂ (at Ge10, which was bonded to four Si)", "note": "In HSE06's charge +2, +1 and −2 a neighbouring Si has moved into the vacant site and left its own, which makes another defect. So a level between such a charge and another joins two different defects. In HSE06 these atoms have left their sites in the clean stack, by up to 2.8 Å: in charge 0 and −1, O110. The energies and levels of such a charge include that rearrangement. In HSE06's charge +2 the defect's rebonding has left Ge15 short of a bond, about 4 Å away and 1.9 Å into the Si₀.₇₅Ge₀.₂₅ from interface 4, the lower (001) face of Si₀.₇₅Ge₀.₂₅ under SiO₂. A carrier on such an atom counts as staying at the defect, but the place given and the model of the images don't follow it there. In HSE06's charge 0 and −1 one of the stack's own H atoms has left its bond (Si4–H114), which makes another defect. Its energy and levels include that reaction. A cell of twice the area moves HSE06's energy of charge +2 by +0.21 eV, so the values aren't converged to better than that.", "HSE06": 1.06, "HISS": 1.32, "r²SCAN": 1.12}, {"member": "3.1 Å into the Si₀.₇₅Ge₀.₂₅ from interface 4, the lower (001) face of Si₀.₇₅Ge₀.₂₅ under SiO₂ (at Ge17, which was bonded to two Ge and two Si)", "note": "A cell of twice the area moves HSE06's energy of charge +2 by +0.30 eV, +1 by +0.24 eV, 0 by +0.15 eV, −1 by +0.19 eV and −2 by +0.22 eV, so the values aren't converged to better than that.", "HSE06": 3.05, "HISS": 3.68, "r²SCAN": 2.9}, {"member": "4.5 Å into the Si₀.₇₅Ge₀.₂₅ from interface 4, the lower (001) face of Si₀.₇₅Ge₀.₂₅ under SiO₂ (at Ge26, which was bonded to three Si and one Ge)", "note": "In r²SCAN charge +1 lies 0.33 eV lower, by its relaxation alone, once the defect has moved to a site nearby, which isn't counted here. In r²SCAN charge 0 lies 0.66 eV lower, by its relaxation alone, once the defect has moved to a site nearby, which isn't counted here. In r²SCAN charge −1 lies 0.24 eV lower, by its relaxation alone, once the defect has moved to a site nearby, which isn't counted here. In r²SCAN charge −2 lies 0.73 eV lower, by its relaxation alone, once the defect has moved to a site nearby, which isn't counted here. A cell of twice the area moves HSE06's energy of charge +2 by +0.17 eV, +1 by +0.21 eV, −1 by +0.26 eV and −2 by +0.27 eV, so the values aren't converged to better than that.", "HSE06": 3.75, "HISS": 4.39, "r²SCAN": 3.55}, {"member": "7.3 Å into the Si₀.₇₅Ge₀.₂₅ from interface 4, the lower (001) face of Si₀.₇₅Ge₀.₂₅ under SiO₂ (at Ge43, which was bonded to three Si and one Ge)", "note": "In r²SCAN charge +2 lies 0.12 eV lower, by its relaxation alone, once the defect has moved to a site nearby, which isn't counted here. In r²SCAN charge +1 lies 0.14 eV lower, by its relaxation alone, once the defect has moved to a site nearby, which isn't counted here. In HSE06's charge 0, −1 and −2 a neighbouring Si has moved into the vacant site and left its own, which makes another defect. So a level between such a charge and another joins two different defects. A cell of twice the area moves HSE06's energy of charge +1 by +0.20 eV, −1 by +0.25 eV and −2 by +0.22 eV, so the values aren't converged to better than that.", "HSE06": 3.41, "HISS": 4.11, "r²SCAN": 3.24}], "agreement": {"margin": 0.05, "all methods": {"on_each_member's_sign": {"agree": 4, "disagree": 0}, "on_each_pair's_order": {"agree": 6, "disagree": 0}}, "HISS against HSE06": {"on_each_member's_sign": {"agree": 4, "disagree": 0}, "on_each_pair's_order": {"agree": 6, "disagree": 0}, "mean_difference": 0.558, "mean_absolute_difference_as_percent_of_the_mean_size": 19.8, "mean_absolute_difference_in_changes_between_members_as_percent_of_their_mean_size": 15.8}, "r²SCAN against HSE06": {"on_each_member's_sign": {"agree": 4, "disagree": 0}, "on_each_pair's_order": {"agree": 6, "disagree": 0}, "mean_difference": -0.115, "mean_absolute_difference_as_percent_of_the_mean_size": 5.1, "mean_absolute_difference_in_changes_between_members_as_percent_of_their_mean_size": 9.5}}}, {"quantity": "the formation energy of charge −1, in eV, with atoms exchanged with their elements and the Fermi level at the valence edge of Si₀.₇₅Ge₀.₂₅", "methods_and_checks": ["Plane-wave PAW DFT, with waves that fade out about a cutoff of 510 eV and end at 561, the one k-point (¼, ¼, ¼) and 0.01 eV of Gaussian smearing. The meta-GGA r²SCAN and the screened hybrid HSE06 each relaxed all the atoms, at a fixed lattice. Each cell is a periodic stack of 200 to 350 atoms or so, and a charge's images are corrected for in a model of layered dielectrics. Each charge has the lowest form that a search found near that site with the charge kept at the defect. Where a level lies outside the stack's gap, one of its charges is only metastable, and may lie several eV over a form that gives its carrier to the bands. A layer's band edges are calculated apart, in the same functional on a k-mesh, and lined up by the potential at its inner atoms. They are the bulk material's, and lack a thin layer's confinement, though a monolayer's are those of the lone sheet. A crystal's have r²SCAN's shift from spin–orbit coupling, which nothing else has, and a glass's lie in the tails of its bands. Against 10 measured levels of dangling bonds at Si and SiC under SiO₂, HSE06 was 0.58 eV off on average (28% of the gap). That failed our check, as it did no better between like cases than predicting no change. On Si its +1/0 levels were on average 0.31 eV too low (28%), and its 0/−1 levels 0.13 eV too high (12%). On SiC those of a C adatom over a second-layer C, which may not be the measured centre, were 2.01 eV too high (62%). Against 46 measured levels of main-group defects in bulk crystals, placed in the middle of such stacks' channels, HSE06 gave a value for 43, and was 0.13 eV off on average (7% of the gap). That missed our marks, but beat predicting no change between like cases. Against 24 measured levels of transition metals placed likewise, HSE06 was 0.18 eV off on average (13% of the gap). That passed our check. Against 9 measured levels in insulators, which are less surely assigned, HSE06 gave a value for 7, and was 0.54 eV off on average (8% of the insulator's calculated gap), mostly too low. That missed our marks, but beat predicting no change between like cases. Against 36 measured valence offsets at insulators, HSE06 was 0.73 eV off on average (36% of their size), mostly too low. That missed our marks, but beat predicting no change between like cases. HSE06's isotropic hyperfine couplings were a median of 22% from 9 measured ones. That missed our marks, but beat predicting no change between like cases."], "members": [{"member": "1.7 Å into the Si₀.₇₅Ge₀.₂₅ from interface 4, the lower (001) face of Si₀.₇₅Ge₀.₂₅ under SiO₂ (at Ge10, which was bonded to four Si)", "note": "In HSE06's charge +2, +1 and −2 a neighbouring Si has moved into the vacant site and left its own, which makes another defect. So a level between such a charge and another joins two different defects. In HSE06 these atoms have left their sites in the clean stack, by up to 2.8 Å: in charge 0 and −1, O110. The energies and levels of such a charge include that rearrangement. In HSE06's charge +2 the defect's rebonding has left Ge15 short of a bond, about 4 Å away and 1.9 Å into the Si₀.₇₅Ge₀.₂₅ from interface 4, the lower (001) face of Si₀.₇₅Ge₀.₂₅ under SiO₂. A carrier on such an atom counts as staying at the defect, but the place given and the model of the images don't follow it there. In HSE06's charge 0 and −1 one of the stack's own H atoms has left its bond (Si4–H114), which makes another defect. Its energy and levels include that reaction. A cell of twice the area moves HSE06's energy of charge +2 by +0.21 eV, so the values aren't converged to better than that.", "HSE06": 2.34, "HISS": 2.88, "r²SCAN": 2.08}, {"member": "3.1 Å into the Si₀.₇₅Ge₀.₂₅ from interface 4, the lower (001) face of Si₀.₇₅Ge₀.₂₅ under SiO₂ (at Ge17, which was bonded to two Ge and two Si)", "note": "A cell of twice the area moves HSE06's energy of charge +2 by +0.30 eV, +1 by +0.24 eV, 0 by +0.15 eV, −1 by +0.19 eV and −2 by +0.22 eV, so the values aren't converged to better than that.", "HSE06": 3.42, "HISS": 4.19, "r²SCAN": 3.08}, {"member": "4.5 Å into the Si₀.₇₅Ge₀.₂₅ from interface 4, the lower (001) face of Si₀.₇₅Ge₀.₂₅ under SiO₂ (at Ge26, which was bonded to three Si and one Ge)", "note": "In r²SCAN charge +1 lies 0.33 eV lower, by its relaxation alone, once the defect has moved to a site nearby, which isn't counted here. In r²SCAN charge 0 lies 0.66 eV lower, by its relaxation alone, once the defect has moved to a site nearby, which isn't counted here. In r²SCAN charge −1 lies 0.24 eV lower, by its relaxation alone, once the defect has moved to a site nearby, which isn't counted here. In r²SCAN charge −2 lies 0.73 eV lower, by its relaxation alone, once the defect has moved to a site nearby, which isn't counted here. A cell of twice the area moves HSE06's energy of charge +2 by +0.17 eV, +1 by +0.21 eV, −1 by +0.26 eV and −2 by +0.27 eV, so the values aren't converged to better than that.", "HSE06": 4.17, "HISS": 5.02, "r²SCAN": 3.76}, {"member": "7.3 Å into the Si₀.₇₅Ge₀.₂₅ from interface 4, the lower (001) face of Si₀.₇₅Ge₀.₂₅ under SiO₂ (at Ge43, which was bonded to three Si and one Ge)", "note": "In r²SCAN charge +2 lies 0.12 eV lower, by its relaxation alone, once the defect has moved to a site nearby, which isn't counted here. In r²SCAN charge +1 lies 0.14 eV lower, by its relaxation alone, once the defect has moved to a site nearby, which isn't counted here. In HSE06's charge 0, −1 and −2 a neighbouring Si has moved into the vacant site and left its own, which makes another defect. So a level between such a charge and another joins two different defects. A cell of twice the area moves HSE06's energy of charge +1 by +0.20 eV, −1 by +0.25 eV and −2 by +0.22 eV, so the values aren't converged to better than that.", "HSE06": 3.69, "HISS": 4.52, "r²SCAN": 3.36}], "agreement": {"margin": 0.05, "all methods": {"on_each_member's_sign": {"agree": 4, "disagree": 0}, "on_each_pair's_order": {"agree": 6, "disagree": 0}}, "HISS against HSE06": {"on_each_member's_sign": {"agree": 4, "disagree": 0}, "on_each_pair's_order": {"agree": 6, "disagree": 0}, "mean_difference": 0.747, "mean_absolute_difference_as_percent_of_the_mean_size": 22.0, "mean_absolute_difference_in_changes_between_members_as_percent_of_their_mean_size": 17.2}, "r²SCAN against HSE06": {"on_each_member's_sign": {"agree": 4, "disagree": 0}, "on_each_pair's_order": {"agree": 6, "disagree": 0}, "mean_difference": -0.335, "mean_absolute_difference_as_percent_of_the_mean_size": 9.8, "mean_absolute_difference_in_changes_between_members_as_percent_of_their_mean_size": 8.0}}}, {"quantity": "the formation energy of charge −2, in eV, with atoms exchanged with their elements and the Fermi level at the valence edge of Si₀.₇₅Ge₀.₂₅", "methods_and_checks": ["Plane-wave PAW DFT, with waves that fade out about a cutoff of 510 eV and end at 561, the one k-point (¼, ¼, ¼) and 0.01 eV of Gaussian smearing. The meta-GGA r²SCAN and the screened hybrid HSE06 each relaxed all the atoms, at a fixed lattice. Each cell is a periodic stack of 200 to 350 atoms or so, and a charge's images are corrected for in a model of layered dielectrics. Each charge has the lowest form that a search found near that site with the charge kept at the defect. Where a level lies outside the stack's gap, one of its charges is only metastable, and may lie several eV over a form that gives its carrier to the bands. A layer's band edges are calculated apart, in the same functional on a k-mesh, and lined up by the potential at its inner atoms. They are the bulk material's, and lack a thin layer's confinement, though a monolayer's are those of the lone sheet. A crystal's have r²SCAN's shift from spin–orbit coupling, which nothing else has, and a glass's lie in the tails of its bands. Against 10 measured levels of dangling bonds at Si and SiC under SiO₂, HSE06 was 0.58 eV off on average (28% of the gap). That failed our check, as it did no better between like cases than predicting no change. On Si its +1/0 levels were on average 0.31 eV too low (28%), and its 0/−1 levels 0.13 eV too high (12%). On SiC those of a C adatom over a second-layer C, which may not be the measured centre, were 2.01 eV too high (62%). Against 46 measured levels of main-group defects in bulk crystals, placed in the middle of such stacks' channels, HSE06 gave a value for 43, and was 0.13 eV off on average (7% of the gap). That missed our marks, but beat predicting no change between like cases. Against 24 measured levels of transition metals placed likewise, HSE06 was 0.18 eV off on average (13% of the gap). That passed our check. Against 9 measured levels in insulators, which are less surely assigned, HSE06 gave a value for 7, and was 0.54 eV off on average (8% of the insulator's calculated gap), mostly too low. That missed our marks, but beat predicting no change between like cases. Against 36 measured valence offsets at insulators, HSE06 was 0.73 eV off on average (36% of their size), mostly too low. That missed our marks, but beat predicting no change between like cases. HSE06's isotropic hyperfine couplings were a median of 22% from 9 measured ones. That missed our marks, but beat predicting no change between like cases."], "members": [{"member": "1.7 Å into the Si₀.₇₅Ge₀.₂₅ from interface 4, the lower (001) face of Si₀.₇₅Ge₀.₂₅ under SiO₂ (at Ge10, which was bonded to four Si)", "note": "In HSE06's charge +2, +1 and −2 a neighbouring Si has moved into the vacant site and left its own, which makes another defect. So a level between such a charge and another joins two different defects. In HSE06 these atoms have left their sites in the clean stack, by up to 2.8 Å: in charge 0 and −1, O110. The energies and levels of such a charge include that rearrangement. In HSE06's charge +2 the defect's rebonding has left Ge15 short of a bond, about 4 Å away and 1.9 Å into the Si₀.₇₅Ge₀.₂₅ from interface 4, the lower (001) face of Si₀.₇₅Ge₀.₂₅ under SiO₂. A carrier on such an atom counts as staying at the defect, but the place given and the model of the images don't follow it there. In HSE06's charge 0 and −1 one of the stack's own H atoms has left its bond (Si4–H114), which makes another defect. Its energy and levels include that reaction. A cell of twice the area moves HSE06's energy of charge +2 by +0.21 eV, so the values aren't converged to better than that.", "HSE06": 3.54, "HISS": 4.43, "r²SCAN": 3.05}, {"member": "3.1 Å into the Si₀.₇₅Ge₀.₂₅ from interface 4, the lower (001) face of Si₀.₇₅Ge₀.₂₅ under SiO₂ (at Ge17, which was bonded to two Ge and two Si)", "note": "A cell of twice the area moves HSE06's energy of charge +2 by +0.30 eV, +1 by +0.24 eV, 0 by +0.15 eV, −1 by +0.19 eV and −2 by +0.22 eV, so the values aren't converged to better than that.", "HSE06": 4.08, "HISS": 5.22, "r²SCAN": 3.51}, {"member": "4.5 Å into the Si₀.₇₅Ge₀.₂₅ from interface 4, the lower (001) face of Si₀.₇₅Ge₀.₂₅ under SiO₂ (at Ge26, which was bonded to three Si and one Ge)", "note": "In r²SCAN charge +1 lies 0.33 eV lower, by its relaxation alone, once the defect has moved to a site nearby, which isn't counted here. In r²SCAN charge 0 lies 0.66 eV lower, by its relaxation alone, once the defect has moved to a site nearby, which isn't counted here. In r²SCAN charge −1 lies 0.24 eV lower, by its relaxation alone, once the defect has moved to a site nearby, which isn't counted here. In r²SCAN charge −2 lies 0.73 eV lower, by its relaxation alone, once the defect has moved to a site nearby, which isn't counted here. A cell of twice the area moves HSE06's energy of charge +2 by +0.17 eV, +1 by +0.21 eV, −1 by +0.26 eV and −2 by +0.27 eV, so the values aren't converged to better than that.", "HSE06": 4.76, "HISS": 5.93, "r²SCAN": 4.19}, {"member": "7.3 Å into the Si₀.₇₅Ge₀.₂₅ from interface 4, the lower (001) face of Si₀.₇₅Ge₀.₂₅ under SiO₂ (at Ge43, which was bonded to three Si and one Ge)", "note": "In r²SCAN charge +2 lies 0.12 eV lower, by its relaxation alone, once the defect has moved to a site nearby, which isn't counted here. In r²SCAN charge +1 lies 0.14 eV lower, by its relaxation alone, once the defect has moved to a site nearby, which isn't counted here. In HSE06's charge 0, −1 and −2 a neighbouring Si has moved into the vacant site and left its own, which makes another defect. So a level between such a charge and another joins two different defects. A cell of twice the area moves HSE06's energy of charge +1 by +0.20 eV, −1 by +0.25 eV and −2 by +0.22 eV, so the values aren't converged to better than that.", "HSE06": 4.27, "HISS": 5.43, "r²SCAN": 3.74}], "agreement": {"margin": 0.05, "all methods": {"on_each_member's_sign": {"agree": 4, "disagree": 0}, "on_each_pair's_order": {"agree": 6, "disagree": 0}}, "HISS against HSE06": {"on_each_member's_sign": {"agree": 4, "disagree": 0}, "on_each_pair's_order": {"agree": 6, "disagree": 0}, "mean_difference": 1.09, "mean_absolute_difference_as_percent_of_the_mean_size": 26.2, "mean_absolute_difference_in_changes_between_members_as_percent_of_their_mean_size": 22.3}, "r²SCAN against HSE06": {"on_each_member's_sign": {"agree": 4, "disagree": 0}, "on_each_pair's_order": {"agree": 6, "disagree": 0}, "mean_difference": -0.54, "mean_absolute_difference_as_percent_of_the_mean_size": 13.0, "mean_absolute_difference_in_changes_between_members_as_percent_of_their_mean_size": 7.3}}}]}